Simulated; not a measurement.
{"formula": "YSc2GeC", "space_group": "P4/mmm", "property": "optical response and colour of a metal", "method": {"name": "r²SCAN", "program": "dft", "known_error": "In our tests on 21 metals, its reflectance near 633 nm missed the measured one by 4 percentage points in the median, but by 19 to 28 in copper, TiN and AuAl₂, and in an earlier test by 38 in VN."}, "notes": ["The spectrum is that of independent particles, without local fields or spin–orbit coupling. The free electrons' damping isn't calculated, but taken as 0.1 eV. The transitions between bands are smeared by 0.1 eV, and their lifetimes, which would smooth peaks and dips, are left out.", "A reflectance is a flat surface's at normal incidence, and the colour is that of its mirror reflection in daylight. They and ε are means over polarisations. The film is free-standing and has that mean ε, and the sunlight is AM1.5G. The sphere is far smaller than the wavelength, and a value for a range is a mean over photon energy. The dip is the lowest clear local minimum from 390 to 750 nm, and its place is only rough.", "The lowest plasmon is taken as the first energy at which ε₁ rises through zero with an ε₂ under 2, or under 5 if that zero is sharp. The strongest peak of energy loss can lie far higher. Over 8 eV ε₁ often grazes zero, so the plasmon can be many eV wide, and another zero could have counted. Its energy hasn't been tested against measurement."], "structure": {"cell": {"a": 4.467, "c": 4.783}, "sites": [["Y", "1a", 0, 0, 0], ["Sc", "2e", 0, 0.5, 0.5], ["Ge", "1c", 0.5, 0.5, 0], ["C", "1b", 0, 0, 0.5]], "relaxed_in": "r²SCAN", "starting_structure": "a calculated one from the Alexandria database"}, "values": {"unscreened_plasma_energy_of_free_electrons_eV": 3.09, "polarisation_of_plasmon_and_onset": "none, as they are those of the mean ε", "lowest_plasmon_eV": 14.84, "interband_onset_eV": 0.59, "reflectance_percent": {"450 nm": 41, "550 nm": 43, "633 nm": 44, "650 nm": 44}, "permittivity_at_633_nm": {"ε1": 7.0, "ε2": 15}, "dip_in_reflectance": {"wavelength_nm": 440, "reflectance_percent": 40}, "interband_ε2": {"0.5 eV": 0.24, "0.75 eV": 4.4, "1 eV": 17, "1.25 eV": 16, "1.5 eV": 19, "2 eV": 14, "3 eV": 15, "5 eV": 7.4}, "colour_CIELAB": {"L*": 72, "a*": 0, "b*": 2, "C*": 2}, "sunlight_absorbed_by_an_opaque_piece_percent": 55, "daylight_through_a_10_nm_film_percent": 30, "width_of_hyperbolic_range_eV": 0.0, "absorption_of_a_small_sphere_in_water_um2_per_um3": {"400 to 700 nm": 12, "700 to 1350 nm": 4.8}, "mean_interband_ε2_from_800_to_2500_nm": 12}, "ground_state": {"method": "r²SCAN", "program": "dft", "energy_above_hull_meV_per_atom": 109, "magnetic_order": "none"}, "notes_on_the_results": {"notes": ["The mean ε₁ first rises through zero at 0.60 eV, but with an ε₂ of 5.4 that is too damped to count as a plasmon. The lowest zero that is sharp, or has little loss, is the plasmon at 14.84 eV. By axis, the lowest plasmons are: none under 8 eV (a zero at 0.59 eV is too damped) across c and 0.62 eV along c.", "Up to 8 eV, the mean ε₂ of the transitions between bands has local peaks of 20 at 1.5 eV and 18 at 3.3 eV. It first reaches 1 at 0.59 eV. A clear window, in which it stays under 1 just above the plasmon, is looked for only where the plasmon lies under 5 eV.", "At 633 nm, depending on the polarisation, it reflects 45% across c and 41% along c, a contrast of 4 points.", "Between 0.5 and 5 eV, a small sphere of it in water absorbs with its most prominent peak at 0.58 eV, where its cross-section for each volume is 9.9 μm² per μm³ and ε is −4.3 + 5.1i for the polarisation that absorbs most. By 5 eV that cross-section has risen further, to 69. The sphere's plasmon needs ε₁ near −3.5 and a small ε₂.", "From 3.30 eV to 3.88 eV, ε₁ is negative for one polarisation and positive for another, and that is the widest of several such stretches. But to count as hyperbolic it has to be larger in size than ε₂ in both, and no such range is 0.05 eV wide. Within that stretch it comes nearest at 3.37 eV, where ε is 2.6 + 16i across c and −3.5 + 20i along c."]}, "run_times": {"this_property": ["r²SCAN single point with independent-particle optics (5 atoms, 588 k-points, 294-point k-mesh for the optics, 71 bands, k·p interpolation between the k-points): 29 s on 4 vCPUs (Intel Xeon)."]}}